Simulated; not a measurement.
{"formula": "KPuSe4", "space_group": "P4/nbm", "property": "refractive index and optical absorption", "method": {"name": "r²SCAN+rVV10 by independent particles, moved to HSE06's gap, without excitons, local fields, phonons or spin–orbit coupling", "program": "dft", "known_error": "We have no test on magnets, and in our tests on 54 other crystals with direct gaps over 1.2 eV, it missed the refractive index measured below the gap by 3% on average."}, "notes": ["Spin–orbit coupling, which is left out, splits a partly filled f shell, and may change the gap and this spectrum markedly.", "The onsets share the error of HSE06's gap. We have no test on such magnets, and in our tests on four magnetic dioxides of actinides HSE06 missed the measured gap by 0.3 eV on average.", "The remaining notes are on the crystal's structure and ground state.", "A partly filled 5f shell has several states in r²SCAN, and a calculation can end in one that is up to 0.1 eV per atom above the lowest, with another gap and another ranking of the magnetic orders.", "r²SCAN puts the filled 5f levels of plutonium too high and the empty ones too low, so the real gap may be much wider than r²SCAN's.", "The ground state's band edges weren't searched for again with spin–orbit coupling, so its gap with that may be too wide. The ground state's two gaps alone don't show whether spin–orbit coupling has inverted the bands.", "With spin–orbit coupling a gap in r²SCAN+rVV10 is usually too narrow, unless the bands are inverted, so it needn't be nearer the real one than the gap without.", "r²SCAN+rVV10 can choose the wrong magnetic order, or give one to a crystal that really has none."], "caution": "Some of these results are doubtful; see the notes after them.", "structure": {"origin_choice": 2, "cell": {"a": 6.301, "c": 8.214}, "sites": [["K", "2a", 0.25, 0.25, 0], ["Pu", "2b", 0.25, 0.25, 0.5], ["Se", "8m", 0.1154, 0.8846, 0.2863]], "relaxed_in": "r²SCAN+rVV10", "starting_structure": "a calculated one from the Alexandria database"}, "values": {"refractive_index_at_long_wavelengths": 2.62, "electronic_permittivity": 6.96, "refractive_index_at_589_nm": 2.72, "refractive_index_at_589_nm_by_polarisation": {"across c": 2.91, "along c": 2.35}, "birefringence_at_long_wavelengths": 0.622, "birefringence_at_589_nm": 0.589, "abbe_number": null, "onset_of_direct_absorption_at_1_per_μm_eV": 1.8, "onset_above_band_gap_eV": 0.06, "onset_of_direct_absorption_at_10_per_μm_eV": 2.66, "direct_absorption_at_589_nm_per_μm": 3.1, "efficiency_of_an_ideal_solar_cell_0.5_μm_thick_by_direct_absorption_percent": 25.4}, "ground_state": {"method": "r²SCAN+rVV10", "program": "dft", "energy_above_hull_meV_per_atom": 6, "magnetic_order": "antiferromagnetic", "kind_of_order_is_decided_in_this_method": false}, "notes_on_the_results": {"notes": ["Every transition is moved up by 1.18 eV, which makes the least direct gap 1.80 eV, as in HSE06. The band gap in HSE06 is 1.74 eV, and without phonons nothing is absorbed between the two.", "The transition across r²SCAN+rVV10's least direct gap is weak: its Kane energy 2|p|²/m is 0.02 eV, as a mean over polarisations (0.03 across c and 0.00 along c). The first transition at that point whose mean Kane energy is 1 eV or more lies 2.22 eV higher.", "Some polarisation reaches 1 per μm at 1.80 eV, and at 2.38 eV all of them do, a spread of 0.59 eV. By axis, it is first reached at 1.80 eV across c and 2.34 eV along c.", "Up to 9 eV, the mean ε₂, smoothed by 0.1 eV, has peaks of 1.9 at 1.9 eV, 8.9 at 5.2 eV and 6.7 at 8.6 eV.", "Light of 589 nm lies above the direct gap, so the index there is the real part of a complex one, which we haven't tested and which can change fast with the wavelength. The mean index rises by 0.2093 from 656 to 486 nm, for an Abbe number of 8.3, which doesn't count, since the crystal absorbs at or near those wavelengths.", "The mean indices, the absorption, its onsets and the efficiency are from n and k averaged over the three principal polarisations, whose permittivities are the eigenvalues of the complex tensor. The electronic permittivity is the mean of those eigenvalues in the static limit, and so needn't be the mean index squared. At 589 nm the three polarisations have indices of 2.35, 2.89 and 2.93, and coefficients 4πk/λ of 0.24, 4.9 and 4.1 per μm. The calculated state has less symmetry than the space group, so the principal polarisations aren't those that the space group singles out, and this spectrum is that of one domain. A figure across c is from ε averaged over that plane. The onsets that are given for single polarisations are for linear ones, which needn't be these. Where the polarisations differ much, a real film or powder can be far from their mean, depending on its grains' size and orientation.", "Sunlight (AM1.5G) offers 21.4 mA/cm² above the band gap of 1.74 eV, of which a film 500 nm thick on a mirror, with no reflection at its front, absorbs 19.2 by direct transitions. With only the radiative loss of a perfect absorber with that gap, a film's efficiency would be 25.4%. That is as uncertain as the absorption near the edge.", "The shift exceeds the gap that it corrects, so the strength of the absorption near the edge is uncertain. Where that absorption is strong, the index is uncertain too, even at long wavelengths. In a magnet one shift for all transitions is crude, and those within an ion's own shell, which colour many such crystals, are missing. Its magnetic order, with its orbitals, has less symmetry than the given structure, and so adds to any difference between polarisations. Domains, or warmth, would average that part out. Local fields, which are strong in a molecule or a molecular ion, would lower the index most along its bonds, and can halve the birefringence. With Pu, spin–orbit coupling could lower the edge by anything from almost nothing to about 1.2 eV, and no value from this spectrum is corrected for that. If p, d or f levels of Pu form a band edge, spin–orbit coupling mixes them, which can brighten a weak or forbidden transition, though not one that parity forbids, and can shrink the spread between polarisations. r²SCAN+rVV10 misplaces the f levels of Pu, so the transitions from or to them are unreliable.", "The order of its spins splits polarisations that the given structure makes alike, so the spread of the onsets is unsure, and the birefringence may owe something to that order.", "The remaining notes are on the crystal's structure and ground state.", "The ground state's moments on plutonium are the spins alone, without the orbital moments that spin–orbit coupling brings. The real moments on plutonium, and their order, may be quite different, or they may vanish.", "The magnetic order is undecided, since the lowest states are too close to rank with confidence.", "The gap depends on the order: in r²SCAN+rVV10 and on the same k-points, another state, with a net moment of 5.0 μB per formula unit, has a gap that is 0.17 eV narrower.", "In its magnetic order, a distortion shifts atoms by up to 0.02 Å, which is averaged out in the structure that is given."]}, "run_times": {"this_property": ["HSE06 single point with band energies (24 atoms, 12 k-points, bands at 6 k-points, spin-polarised): 52 min on 32 vCPUs (Intel Xeon).", "PBEsol+U single point, 2 runs (24 atoms, 9 k-points, spin-polarised): 51 s to 11 min each on 4 vCPUs (Intel Xeon).", "PBEsol+U search for the lowest filling of the orbitals (24 atoms, 9 k-points, spin-polarised, light settings): 19 min on 4 vCPUs (Intel Xeon).", "HSE06 single point with band energies, with its SCF unconverged, 2 runs (24 atoms, 12 k-points, bands at 6 k-points, spin-polarised): 9.8 to 14 min each on 32 vCPUs (Intel Xeon).", "r²SCAN+rVV10 single point with independent-particle optics, 2 runs (24 atoms, 54 k-points, spin-polarised): 9.6 min (1 k-point for the optics, 85 empty bands) and 1.9 h (165 empty bands, k·p interpolation between the k-points) on 16 vCPUs (Intel Xeon).", "Together these used 77 vCPU-hours."]}}